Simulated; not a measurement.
{"material": "amorphous Si₇₅Al₂₅ oxynitride with 51% N", "nominal_atomic_percent": {"Al": 10.02, "N": 30.55, "O": 29.35, "Si": 30.07}, "how_its_cells_were_made": "The learned potential PET-MAD-S 1.6 cooled 6 melts of about 99 atoms (starting temperature 3700 to 4300 K) at 82 to 94 K/ps, with its pressure corrected to DFT's, to 45% of their starting temperature, and then to 300 K in a few ps. VASP, in r²SCAN+rVV10 without spin, then relaxed each glass's atoms and volume at 0 K. Springs kept the hot anions from pairing. So fast a quench leaves more disorder than a real glass has, and the composition may really crystallise or unmix.", "cell": "Number 3 of 6. One cell's values scatter about the glass's.", "atoms_in_the_cell": {"Al": 10, "N": 30, "O": 28, "Si": 29}, "structure": {"method": "A learned potential's quench, last relaxed in r²SCAN+rVV10 by our DFT code.", "cubic_cell_side_angstrom": 10.488, "positions_angstrom": {"Al": [[4.26, 5.79, 8.82], [0.98, 2.26, 1.11], [3.15, 2.77, 9.69], [10.0, 0.94, 9.07], [10.19, 0.9, 6.17], [7.14, 7.27, 10.01], [4.05, 7.22, 4.18], [2.72, 2.12, 6.84], [8.26, 2.22, 4.71], [9.42, 9.43, 4.62]], "N": [[2.68, 0.21, 7.06], [6.79, 0.33, 7.8], [4.89, 7.29, 2.46], [3.71, 1.03, 9.53], [6.46, 1.75, 5.07], [2.52, 0.18, 4.28], [0.04, 9.74, 3.12], [5.73, 6.97, 5.02], [0.53, 4.34, 3.49], [6.26, 9.38, 5.9], [4.04, 2.81, 3.77], [10.45, 1.68, 4.52], [10.25, 9.64, 8.71], [6.78, 7.93, 8.31], [2.37, 9.13, 9.73], [1.7, 1.88, 2.79], [4.28, 1.4, 1.8], [4.67, 9.36, 0.78], [9.89, 3.27, 1.22], [8.3, 8.06, 4.13], [0.5, 9.59, 5.89], [2.95, 5.92, 3.17], [5.37, 5.3, 7.43], [4.87, 4.53, 1.55], [4.43, 2.76, 6.66], [0.17, 4.89, 7.12], [10.39, 1.88, 7.6], [4.6, 3.91, 9.43], [0.63, 0.82, 0.05], [8.56, 0.37, 5.47]], "O": [[0.34, 7.09, 3.17], [6.14, 9.29, 3.28], [3.14, 8.33, 5.26], [6.0, 4.34, 5.04], [7.81, 5.79, 6.71], [5.81, 6.04, 10.08], [4.53, 9.18, 8.23], [6.69, 2.9, 8.28], [2.72, 5.74, 8.0], [8.46, 1.74, 9.71], [9.83, 3.84, 9.27], [1.99, 3.1, 8.37], [1.1, 7.54, 7.52], [8.7, 3.43, 5.94], [2.31, 8.56, 1.95], [8.83, 5.65, 2.45], [8.56, 6.5, 9.25], [7.11, 8.17, 0.98], [7.34, 3.92, 0.21], [0.13, 8.51, 0.7], [8.33, 3.23, 3.32], [1.94, 3.03, 5.56], [6.18, 1.09, 10.4], [3.42, 6.74, 0.34], [2.62, 3.22, 0.86], [9.52, 5.84, 4.93], [9.14, 7.95, 6.9], [1.72, 6.07, 5.4]], "Si": [[6.62, 8.37, 4.58], [3.34, 1.28, 3.28], [4.03, 3.13, 2.03], [8.13, 7.08, 7.82], [9.21, 4.89, 6.18], [1.44, 5.76, 3.84], [9.46, 4.11, 2.62], [0.92, 0.57, 3.62], [1.1, 2.91, 4.21], [2.35, 9.68, 5.69], [9.13, 6.7, 3.64], [0.75, 9.63, 10.11], [6.92, 1.46, 9.01], [6.09, 5.66, 5.98], [4.0, 6.05, 1.83], [1.48, 6.04, 7.03], [3.22, 8.43, 0.55], [4.69, 0.55, 0.37], [5.8, 4.48, 0.1], [0.71, 8.51, 2.21], [5.21, 2.89, 5.11], [0.03, 8.71, 7.34], [8.83, 3.28, 10.4], [6.95, 0.45, 6.03], [0.33, 3.43, 8.04], [6.04, 9.24, 7.6], [3.27, 10.16, 8.58], [5.8, 8.55, 1.85], [5.29, 3.64, 7.81]]}}, "density": {"method": "The volume that VASP's r²SCAN+rVV10 gave after the learned potential's quench.", "known_error": "It was 4% from the measured density (root mean square) in 45 oxide glasses and dense films.", "g_per_cm3": 2.81}, "thermal_conductivity": {"method": "Calculated by the harmonic theory of Allen and Feldman, in r²SCAN+rVV10 without spin, by our plane-wave PAW DFT code. That relaxed the cell's atoms again at its volume, to 0.003 eV/Å, and found its force constants by perturbation theory, at 500 eV and Γ. They were interpolated to 4×4×4 wavevectors, with the long-ranged forces of the Born charges. A mode's diffusivity sums its couplings to the others by the heat flux, and we gave that sum's delta function a Gaussian's standard deviation of 1.7 meV, which is four spacings of the lower half of the modes. The modes have Bose–Einstein statistics, and the structure is frozen at every temperature. Anharmonicity, the long free paths of sound waves, any electrons' heat and a film's interfaces are left out.", "known_error": "It usually reads low, and it failed its check on films. For about 55 bulk oxide glasses at room temperature, it gave a median 0.8 of the measured value, and 0.65 to 1.1 for eight in ten. About a quarter of those were measured as diffusivities, which we multiplied by our own heat capacities. For 19 oxide and nitride films the median was 0.8 too, but that range was 0.5 to 1.6, and it predicted the changes between one laboratory's films no better than assuming none. In–Zn and In–Ga–Zn oxides read 0.45 to 0.75, and no oxide of Hf or Zr could be checked. Other temperatures are nearly unchecked, and the cold values can be much lower still, as Si₃N₄'s was at 100 K.", "cautions": ["Some of these results are doubtful; see the notes after them."], "at_300_k_w_per_m_k": 1.22, "along_x_y_and_z_at_300_k_w_per_m_k": [1.15, 1.24, 1.27], "by_temperature_w_per_m_k": {"100 K": 0.472, "150 K": 0.745, "200 K": 0.952, "250 K": 1.11, "300 K": 1.22, "400 K": 1.38, "500 K": 1.47, "600 K": 1.53}, "notes_on_the_results": {"cautions": ["In this cell, halving or doubling the Gaussian changes the value at 100 K by 10%."]}}, "dielectric_response": {"method": "Perturbation theory in r²SCAN+rVV10 by our DFT code, on a shifted 2×2×2 mesh, with the ions' part from the harmonic modes at Γ. One soft mode can dominate that part in a cell.", "known_error": "These weren't themselves checked against measurements. In 356 oxide cells both constants were a median 2% above those of a method in VASP, whose static constant erred by about 25% against measured oxides. That one was 1.6 to 1.8 times too high for five of nine films with much La or Zr, and only 0.4 to 0.6 of the four highest measured constants, those of Nb₂O₅, SrTa₂O₆, LaLuO₃ and a bismuth borate.", "electronic_dielectric_constant": 3.2, "static_dielectric_constant": 6.89, "mean_born_charges_e": {"Al": 2.71, "N": -2.23, "O": -1.91, "Si": 3.22}}, "run_times": ["r²SCAN+rVV10 relaxation, perturbation theory with a field and Allen–Feldman sums in our DFT code (97 atoms): 267 s on 16 vCPUs (AMD EPYC)."]}